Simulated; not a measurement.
{"formula": "RbMoO(PO4)Cl", "space_group": "P4/nmm", "property": "a calculation that gave no result", "of": {"calculation": "magnetocrystalline anisotropy", "settings": {"functional": "r2SCAN", "self-consistent": false}}, "method": {"name": "magnetocrystalline anisotropy, for the crystal as relaxed in r²SCAN+U (U = 2.7 eV on Mo)", "program": "dft"}, "notes": ["The remaining notes are on the crystal's structure and ground state.", "The gap in r²SCAN+U may be too narrow, but a U on Mo or W can also open a gap in a crystal that is really a metal.", "r²SCAN+U can choose the wrong magnetic order, or give one to a crystal that really has none.", "A U can give moments to a compound with one d electron that really has none, as it does the metal SrVO₃, and VO₂, whose ions really pair."], "structure": {"origin_choice": 2, "cell": {"a": 6.486, "c": 7.547}, "sites": [["Rb", "2a", 0.75, 0.25, 0], ["Mo", "2c", 0.25, 0.25, 0.4121], ["P", "2b", 0.75, 0.25, 0.5], ["O", "2c", 0.25, 0.25, 0.6321], ["O", "8i", 0.25, 0.5618, 0.3764], ["Cl", "2c", 0.25, 0.25, 0.0649]], "relaxed_in": "r²SCAN+U (U = 2.7 eV on Mo)", "starting_structure": "a calculated one from the Materials Project"}, "ground_state": {"method": "r²SCAN+U", "program": "dft", "energy_above_hull_meV_per_atom": 0, "magnetic_order": "antiferromagnetic"}, "notes_on_the_results": {"notes": ["The anisotropy is not settled, since the spins' response to spin–orbit coupling could not be solved in second variation. Self-consistent runs, which don't need that response, weren't made."]}, "run_times": {"this_calculation": ["r²SCAN single point with force-theorem magnetic anisotropy, stopped by an error (36 atoms, 16 k-points, spin-polarised): 51 s on 16 vCPUs (AMD EPYC).", "r²SCAN single point (36 atoms, 16 k-points, spin-polarised): 21 s on 16 vCPUs (AMD EPYC).", "pymatgen, Ewald sums of magnetic dipoles: 1 s on 4 vCPUs (AMD EPYC).", "Together these used 19 vCPU-minutes."]}}